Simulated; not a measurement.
{"formula": "CsCu2SbCl6", "space_group": "R-3", "property": "effective masses", "method": {"name": "r²SCAN+rVV10 without spin–orbit coupling or phonons, as the bare bands' conductivity masses, averaged over each edge's carriers at 300 K", "program": "The DFT code and BoltzTraP2 26.3.1", "known_error": "We have no test on bands as narrow as its holes', whose masses depend strongly on the functional, and whose real carriers often hop as small polarons, while in our tests the electrons' masses of 12 semiconductors were 8% off HSE06's."}, "notes": ["A carrier's mass is the harmonic mean over directions.", "The distance to the next band is the least at one k-point, among the states within 0.1 eV of the edge.", "Spin–orbit coupling on its heavy atoms can change the masses markedly.", "Values are capped at 50 mₑ. A heavier mass is only rough, and the interpolation's noise can make it far too light.", "Coordinates of k are in the reciprocal axes of the conventional cell.", "The remaining notes are on the crystal's structure and ground state.", "r²SCAN binds monovalent Cu in halides too weakly against divalent Cu and the metal, by 0.3 to 0.5 eV for each Cu atom in our tests against measurement. So it makes the real CuCl, CuBr and CuI unstable, and halides with less Cu too stable.", "r²SCAN+rVV10 puts Cu's and Ag's filled d levels too high, so such a compound's gap is typically 1 to 2 eV too narrow, and can close.", "With spin–orbit coupling a gap in r²SCAN+rVV10 is usually too narrow, so it needn't be nearer the real one than the gap without."], "structure": {"cell": {"a": 6.707, "c": 24.239}, "sites": [["Cs", "3a", 0, 0, 0], ["Cu", "6c", 0, 0, 0.2212], ["Sb", "3b", 0, 0, 0.5], ["Cl", "18f", 0.0009, 0.3443, 0.1038]], "relaxed_in": "r²SCAN+rVV10", "starting_structure": "a calculated one from the Alexandria database"}, "values": {"electron_mass_mₑ": 0.88, "electron_masses_by_direction_mₑ": {"in the ab plane": 0.64, "along c": 3.3}, "electron_density_of_states_mass_mₑ": 1.0, "effective_density_of_conduction_states_at_300_K_per_cm3": 2.5e+19, "conduction_bottom_at": "zone-boundary point k = (0, 0, 1.5)", "distance_to_the_next_conduction_band_eV": 0.4, "hole_mass_mₑ": 17, "hole_masses_by_direction_mₑ": {"in the ab plane": 12, "along c": "over 50"}, "hole_density_of_states_mass_mₑ": 19, "effective_density_of_valence_states_at_300_K_per_cm3": 2.1e+21, "valence_top_at": "zone-boundary point k = (0.5, 0, 0.5)", "distance_to_the_next_valence_band_eV": 0.0}, "ground_state": {"method": "r²SCAN+rVV10", "program": "dft", "energy_above_hull_meV_per_atom": 99, "magnetic_order": "none"}, "notes_on_the_results": {"notes": ["Holes, whose edge lies at the zone-boundary point k = (0.5, 0, 0.5): 12.1 mₑ in the ab plane and 74 along c, with a harmonic mean of 16.7. Their density-of-states mass, with all bands and valleys, is 19.4 mₑ. At the edge's own wavevector, the next band lies 0.14 eV lower. Among the states within 0.1 eV of the edge, that vertical distance falls to zero."]}, "run_times": {"this_property": ["r²SCAN+rVV10 single point with band energies, 2 runs (10 atoms, 32 k-points): 7 s (bands at 1 k-point) and 16 s (bands at 35 k-points) on 4 vCPUs (Intel Xeon).", "r²SCAN+rVV10 single point with band energies, 4 runs (10 atoms, 32 k-points): from 9 s (bands at 253 k-points) to 20 s (bands at 320 k-points) on 16 vCPUs (Intel Xeon), summing to 58 s.", "BoltzTraP2, band interpolation and Boltzmann transport (10 atoms, 6 bands, 450 irreducible k-points): 5 s on 4 vCPUs (Intel Xeon).", "Together these used 17 vCPU-minutes."]}}